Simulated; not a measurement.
{"material": "amorphous Nb₀.₉Ga₀.₁O₂.₄ on InGaAs₂", "family": "amorphous insulators on silicon, germanium and other cubic channels", "design": {"channel": "InGaAs2", "host": "Nb", "guest": "Ga", "share": 0.1, "nitrogen": 0}, "what": "one cell of amorphous Nb₀.₉Ga₀.₁O₂.₄", "formula": "Ga3Nb27O72", "method": "Quenched from the melt with the learned potential PET-MAD, which also gave the vibrations, and relaxed with its cell in r²SCAN (our DFT code). The gap with vibrations is from one snapshot, so its difference from the gap at rest is noisy. A gap is at Γ. It passes over one filled level for every 20 anions, and up to as many empty ones that are spread over fewer than ten atoms. The number of empty levels that are passed over is 0 in r²SCAN, 0 in HSE06, and in dielectric-dependent PBE0 0 at rest and 1 in the snapshot. So those four gaps may not all end on the same level. With no empty level passed over in each, and the same filled ones, the gaps would be 3.54, 4.57, 5.42 and 4.72 eV. Our DFT code is version 0.2.0, and VASP is version 6.6.1, in our patched build r10. PET-MAD gives forces in two ways, as the gradient of its energy and by a quicker direct prediction, which needn't agree with it. This cell was quenched with the gradient, and the glasses in the method's own check against measurements with the direct forces. The optical permittivity is from r²SCAN in VASP.", "check_against_measurements": {"summary": "This method failed its check, against internal photoemission from one group on 12 channels and photoemission from seven groups on silicon. Between channels, a change in the insulator's conduction edge over the channel's valence edge was 0.68 eV off (root mean square), where 0.5 was allowed and predicting no change gives 0.70. A change of insulator was 0.69 eV off for electrons, against 0.64, and 0.87 for holes, against 0.92. Without silica, both were about twice as far off as predicting no change. Against internal photoemission, the conduction edges of insulators other than silica lay 0.5 eV too low on silicon, on average, and 0.5 eV too high on germanium. Barriers for holes were 0.7 eV too high on average, and Al₂O₃'s and HfO₂'s on silicon 0.9 to 2.3 eV too high. Nine of the alloy channels weren't compared, SiGe among them. The channel's gap, which the barrier for electrons subtracts, is unchecked, as are the density, the permittivity and the bonds.", "properties": {}}, "caveats": ["By our own rule, a cell is partly crystallised if its cations' strongest Bragg peak is over half a perfect crystal's. Glassy ones have 0.15 to 0.4 of it, and some lie between.", "The hybrid's gaps of these glasses can miss those of real films by about 2 eV either way. Silica's is 9.9 eV against a measured 8.9 (Afanas'ev and Stesmans, 2000)."], "quench_ps": 14.1, "partly_crystallised": false, "density_g_cm3": 3.74, "optical_permittivity_zz": 3.865, "gap_ev": {"r2scan": 3.536, "hse06": 4.572, "dielectric_dependent_pbe0": 5.416, "dielectric_dependent_pbe0_with_vibrations": 4.915}, "cations": {"Ga": {"anions_around": 4.333, "median_bond_angstrom": 1.859}, "Nb": {"anions_around": 5.259, "median_bond_angstrom": 1.937}}, "largest_force_left_ev_angstrom": 0.053, "structure_from_learned_potential": {"lattice_angstrom": [[12.052, 0.0, 0.0], [0.0, 12.052, 0.0], [0.0, 0.0, 12.052]], "sites_fractional": [["O", 0.7782, 0.5808, 0.466], ["O", 0.3477, 0.2603, 0.8068], ["O", 0.1445, 0.3082, 0.4768], ["O", 0.8551, 0.5202, 0.8987], ["Nb", 0.3275, 0.2729, 0.9596], ["O", 0.9719, 0.2834, 0.889], ["O", 0.9147, 0.4323, 0.5439], ["O", 0.1589, 0.09, 0.4153], ["O", 0.4381, 0.0585, 0.784], ["Nb", 0.3954, 0.9105, 0.8577], ["Ga", 0.6714, 0.5395, 0.5691], ["Nb", 0.4334, 0.7442, 0.2645], ["O", 0.3915, 0.2073, 0.5103], ["O", 0.3021, 0.7376, 0.181], ["Nb", 0.2174, 0.6885, 0.0458], ["O", 0.549, 0.1047, 0.6117], ["O", 0.6006, 0.7609, 0.2588], ["Nb", 0.3724, 0.8154, 0.5573], ["O", 0.6473, 0.6902, 0.6062], ["O", 0.6916, 0.3765, 0.5387], ["O", 0.3292, 0.4252, 0.5012], ["O", 0.9396, 0.2684, 0.093], ["O", 0.242, 0.991, 0.8718], ["O", 0.4748, 0.5985, 0.2021], ["Nb", 0.6359, 0.8106, 0.6905], ["O", 0.9826, 0.1948, 0.5713], ["Nb", 0.6423, 0.9082, 0.256], ["Nb", 0.1855, 0.4378, 0.5678], ["O", 0.4914, 0.3161, 0.6561], ["O", 0.1233, 0.7192, 0.7109], ["O", 0.3888, 0.406, 0.0108], ["O", 0.5606, 0.4057, 0.1427], ["O", 0.3694, 0.1136, 0.2855], ["O", 0.5291, 0.5165, 0.5195], ["Nb", 0.3165, 0.0984, 0.4245], ["Nb", 0.9126, 0.3352, 0.2432], ["O", 0.9844, 0.8781, 0.459], ["Ga", 0.0463, 0.1949, 0.0057], ["Nb", 0.243, 0.6547, 0.77], ["Nb", 0.4767, 0.3754, 0.5132], ["O", 0.891, 0.2763, 0.3981], ["O", 0.1561, 0.8223, 0.0197], ["Nb", 0.0026, 0.2489, 0.7252], ["O", 0.3207, 0.7722, 0.8622], ["O", 0.5295, 0.8443, 0.8025], ["Nb", 0.6586, 0.0343, 0.5397], ["Nb", 0.0683, 0.8027, 0.5722], ["Nb", 0.9287, 0.5739, 0.4607], ["Nb", 0.7169, 0.5802, 0.8547], ["O", 0.8011, 0.9017, 0.2663], ["O", 0.8714, 0.6929, 0.1193], ["O", 0.0442, 0.0513, 0.0248], ["O", 0.1062, 0.6147, 0.1299], ["O", 0.2765, 0.0037, 0.1316], ["O", 0.1802, 0.2668, 0.997], ["O", 0.2635, 0.1224, 0.6457], ["O", 0.5371, 0.3203, 0.3736], ["O", 0.0748, 0.123, 0.7763], ["O", 0.8465, 0.2828, 0.7053], ["O", 0.7574, 0.293, 0.2344], ["O", 0.9597, 0.6778, 0.3341], ["O", 0.7228, 0.7265, 0.8115], ["Nb", 0.95, 0.9282, 0.3162], ["Nb", 0.4127, 0.173, 0.6835], ["O", 0.9416, 0.475, 0.315], ["Nb", 0.8234, 0.3034, 0.5492], ["O", 0.6869, 0.512, 0.7257], ["O", 0.0533, 0.269, 0.2737], ["O", 0.7285, 0.9275, 0.6362], ["O", 0.7571, 0.1461, 0.5228], ["O", 0.2033, 0.793, 0.5095], ["O", 0.7369, 0.3334, 0.9726], ["O", 0.9524, 0.0745, 0.3439], ["O", 0.4504, 0.9046, 0.2456], ["O", 0.3979, 0.1591, 0.0277], ["O", 0.3046, 0.907, 0.6821], ["O", 0.371, 0.6235, 0.0154], ["O", 0.5201, 0.8663, 0.5844], ["O", 0.4013, 0.7362, 0.4135], ["O", 0.0704, 0.9274, 0.6678], ["Nb", 0.1886, 0.0117, 0.732], ["Nb", 0.047, 0.2021, 0.4188], ["O", 0.8939, 0.4628, 0.1218], ["O", 0.6049, 0.9777, 0.1308], ["O", 0.3627, 0.6992, 0.6554], ["O", 0.2472, 0.5155, 0.6966], ["Nb", 0.425, 0.0344, 0.1404], ["O", 0.9584, 0.686, 0.5668], ["Nb", 0.6005, 0.2921, 0.2337], ["Nb", 0.8706, 0.3793, 0.9796], ["O", 0.6001, 0.5655, 0.9625], ["Ga", 0.1363, 0.9573, 0.0916], ["O", 0.06, 0.903, 0.216], ["O", 0.1014, 0.357, 0.6881], ["O", 0.4339, 0.9382, 0.0011], ["O", 0.1063, 0.5391, 0.4953], ["Nb", 0.4809, 0.5296, 0.0617], ["O", 0.622, 0.9913, 0.3933], ["O", 0.3572, 0.9624, 0.4687], ["O", 0.5408, 0.1654, 0.1834], ["Nb", 0.9585, 0.6066, 0.1913], ["O", 0.186, 0.6071, 0.9099]]}, "structure_after_r2scan": {"lattice_angstrom": [[12.089, -0.246, 0.247], [-0.246, 12.096, -0.029], [0.247, -0.029, 11.759]], "sites_fractional": [["O", 0.786, 0.5863, 0.4736], ["O", 0.3294, 0.2594, 0.811], ["O", 0.1476, 0.2943, 0.4623], ["O", 0.8584, 0.5204, 0.8943], ["Nb", 0.3104, 0.2793, 0.9678], ["O", 0.9714, 0.2787, 0.8878], ["O", 0.9161, 0.4292, 0.5408], ["O", 0.1448, 0.0779, 0.4235], ["O", 0.4303, 0.0688, 0.7906], ["Nb", 0.3928, 0.9204, 0.8605], ["Ga", 0.6696, 0.5463, 0.5714], ["Nb", 0.4425, 0.7497, 0.2514], ["O", 0.3805, 0.2215, 0.5147], ["O", 0.3175, 0.7587, 0.1624], ["Nb", 0.234, 0.6997, 0.032], ["O", 0.5339, 0.1118, 0.604], ["O", 0.5975, 0.7666, 0.2155], ["Nb", 0.3819, 0.8288, 0.558], ["O", 0.6348, 0.696, 0.6109], ["O", 0.69, 0.3788, 0.5446], ["O", 0.3358, 0.4289, 0.4794], ["O", 0.9179, 0.2561, 0.0914], ["O", 0.2357, 0.991, 0.8863], ["O", 0.4586, 0.594, 0.2116], ["Nb", 0.6427, 0.8146, 0.7008], ["O", 0.9753, 0.1897, 0.5698], ["Nb", 0.6553, 0.9145, 0.2467], ["Nb", 0.1891, 0.4316, 0.5445], ["O", 0.4843, 0.3268, 0.659], ["O", 0.1295, 0.7155, 0.7257], ["O", 0.3765, 0.4145, 0.0109], ["O", 0.5452, 0.3946, 0.1427], ["O", 0.3504, 0.1267, 0.2934], ["O", 0.5353, 0.5188, 0.509], ["Nb", 0.2989, 0.1047, 0.4401], ["Nb", 0.9076, 0.3306, 0.2408], ["O", 0.9941, 0.8656, 0.4729], ["Ga", 0.0322, 0.1902, 0.0087], ["Nb", 0.2517, 0.649, 0.763], ["Nb", 0.4781, 0.3773, 0.5076], ["O", 0.8845, 0.2687, 0.3974], ["O", 0.1472, 0.8168, 0.018], ["Nb", 0.0032, 0.2452, 0.7207], ["O", 0.3161, 0.7772, 0.8759], ["O", 0.5273, 0.8542, 0.8044], ["Nb", 0.6456, 0.0327, 0.5389], ["Nb", 0.0777, 0.7935, 0.583], ["Nb", 0.9351, 0.5683, 0.4599], ["Nb", 0.726, 0.5869, 0.8592], ["O", 0.7942, 0.8692, 0.3076], ["O", 0.8931, 0.6814, 0.1095], ["O", 0.0349, 0.0467, 0.0219], ["O", 0.127, 0.6143, 0.1249], ["O", 0.2549, 0.9967, 0.1447], ["O", 0.1637, 0.2719, 0.011], ["O", 0.2626, 0.1129, 0.6408], ["O", 0.5402, 0.3083, 0.3724], ["O", 0.0779, 0.1242, 0.7758], ["O", 0.8485, 0.289, 0.7126], ["O", 0.7494, 0.3021, 0.2339], ["O", 0.9702, 0.6755, 0.3324], ["O", 0.7297, 0.7352, 0.8128], ["Nb", 0.9434, 0.9086, 0.332], ["Nb", 0.4071, 0.1812, 0.6843], ["O", 0.943, 0.4721, 0.3113], ["Nb", 0.8154, 0.3022, 0.5559], ["O", 0.6875, 0.5208, 0.7295], ["O", 0.0442, 0.2568, 0.2629], ["O", 0.7274, 0.9332, 0.6344], ["O", 0.7482, 0.1484, 0.538], ["O", 0.2126, 0.7886, 0.5147], ["O", 0.7332, 0.3346, 0.978], ["O", 0.9425, 0.0584, 0.3542], ["O", 0.4705, 0.9245, 0.23], ["O", 0.3753, 0.1707, 0.0426], ["O", 0.3078, 0.9101, 0.6916], ["O", 0.3927, 0.6307, 0.0085], ["O", 0.5279, 0.884, 0.5806], ["O", 0.4149, 0.7576, 0.4065], ["O", 0.072, 0.9166, 0.6855], ["Nb", 0.1847, 0.009, 0.7441], ["Nb", 0.036, 0.1899, 0.4108], ["O", 0.9123, 0.4554, 0.1137], ["O", 0.6983, 0.9811, 0.1249], ["O", 0.3758, 0.7092, 0.6569], ["O", 0.2445, 0.5195, 0.6744], ["Nb", 0.3992, 0.0426, 0.151], ["O", 0.9772, 0.668, 0.5772], ["Nb", 0.5952, 0.2817, 0.2243], ["Nb", 0.8696, 0.3778, 0.9727], ["O", 0.6121, 0.563, 0.9722], ["Ga", 0.12, 0.9507, 0.0864], ["O", 0.0408, 0.8919, 0.2133], ["O", 0.1038, 0.3524, 0.6762], ["O", 0.4323, 0.9579, 0.0045], ["O", 0.1135, 0.5277, 0.4693], ["Nb", 0.4792, 0.5285, 0.0652], ["O", 0.6277, 0.0086, 0.385], ["O", 0.3531, 0.9722, 0.4727], ["O", 0.5419, 0.1468, 0.1765], ["Nb", 0.9771, 0.6017, 0.1858], ["O", 0.2083, 0.5928, 0.9075]]}, "run_times": ["r²SCAN and HSE06 on the channel's crystal in our DFT code (8 atoms): 279 s on 16 vCPUs (AMD EPYC).", "melt and quench of the insulator on the channel with PET-MAD, 10 runs (236 atoms): 868 to 1,286 s each on 16 vCPUs (AMD EPYC).", "r²SCAN relaxation of the stack in our DFT code, 10 runs (236 atoms): 397 to 866 s each on 16 vCPUs (AMD EPYC, Intel Xeon).", "melt, quench and vibrations of the glass with PET-MAD, on its energy's gradient, 6 runs (102 atoms): 3,285 to 3,329 s each on 4 vCPUs (AMD EPYC).", "r²SCAN relaxation of the glass in our DFT code, 6 runs (102 atoms): 168 to 467 s each on 16 vCPUs (AMD EPYC, Intel Xeon).", "levels of the glass in our DFT code, once with HSE06 and twice with dielectric-dependent PBE0, 6 runs (102 atoms): 267 to 766 s each on 16 vCPUs (AMD EPYC, Intel Xeon)."]}